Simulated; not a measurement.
{"formula": "Mg2[B2O4(OH)](OH)", "space_group": "P2_1/c", "property": "elastic stiffness", "method": {"name": "r²SCAN, from the stresses under strains of about 1% with the atoms relaxed, at 0 K", "program": "dft", "known_error": "In our tests of r²SCAN on semiconductors and insulators without moments, the bulk modulus was typically 6% from the measured one (167 crystals), and the shear modulus 4%, mostly too high (57)."}, "notes": ["The constants are the independent ones, in Voigt's notation, with x along a and y in the plane of a and b.", "The first three moduli are a polycrystal's, as Hill's means of Reuss's and Voigt's bounds, and they give the sound speeds and the Debye temperature. The hydrostatic bulk modulus is a single crystal's, in the limit of zero pressure. The minimum conductivity is Cahill's estimate of what vibrations alone would carry in the same solid fully disordered, at high temperature, and isn't the crystal's.", "An elastically stable crystal can still have unstable vibrations.", "The remaining notes are on the crystal's structure and ground state.", "The gap in r²SCAN is typically 20 to 30% too narrow, by our tests."], "structure": {"cell": {"a": 3.12, "b": 10.386, "c": 12.582, "beta": 95.99}, "sites": [["Mg", "4e", 0.2089, 0.0788, 0.4125], ["Mg", "4e", 0.2632, 0.6371, 0.4953], ["H", "4e", 0.186, 0.118, 0.1951], ["H", "4e", 0.358, 0.7421, 0.1616], ["B", "4e", 0.1241, 0.0485, 0.8066], ["B", "4e", 0.2613, 0.1685, 0.6379], ["O", "4e", 0.1044, 0.0502, 0.2475], ["O", "4e", 0.218, 0.0439, 0.9142], ["O", "4e", 0.2247, 0.1551, 0.748], ["O", "4e", 0.2761, 0.2082, 0.1007], ["O", "4e", 0.2804, 0.0621, 0.5763], ["O", "4e", 0.2936, 0.7054, 0.0912]], "relaxed_in": "r²SCAN", "starting_structure": "a measured one from the Crystallography Open Database"}, "values": {"bulk_modulus_GPa": 108, "shear_modulus_GPa": 62.4, "young_modulus_GPa": 157, "poisson_ratio": 0.26, "elastically_stable": true, "elastic_constants_GPa": {"C11": 152, "C12": 51.5, "C13": 44.7, "C22": 231, "C23": 75.5, "C33": 294, "C44": 100, "C55": 33.4, "C66": 43.2, "C15": -0.3, "C25": -4.8, "C35": -5.0, "C46": -8.7}, "density_g_per_cm3": 2.76, "hydrostatic_bulk_modulus_GPa": 103, "bulk_modulus_bounds_GPa": [103, 113], "shear_modulus_bounds_GPa": [55.9, 69.0], "universal_anisotropy_index": 1.3, "bulk_over_shear_modulus": 1.74, "young_moduli_along_x_y_z_GPa": [138, 200, 263], "linear_compressibilities_along_x_y_z_per_TPa": [5.13, 2.55, 1.98], "longitudinal_sound_speed_km_per_s": 8.34, "transverse_sound_speed_km_per_s": 4.76, "mean_sound_speed_km_per_s": 5.29, "debye_temperature_K": 773, "minimum_lattice_thermal_conductivity_W_per_m_K": 2.4}, "measured": ["Measured: density 2.6 g/cm³ (szaibelyite).", "Measured: density 2.69 g/cm³ (szaibelyite, printed as relative density)."], "ground_state": {"method": "r²SCAN", "program": "dft", "energy_above_hull_meV_per_atom": 0, "magnetic_order": "none"}, "run_times": {"this_property": ["r²SCAN relaxation in a fixed cell for the elastic constants, 9 runs (48 atoms, 60 k-points): from 19 s (2 steps) to 40 s (6 steps) on 16 vCPUs (AMD EPYC), summing to 4.4 min."]}}